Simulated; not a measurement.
{"formula": "Fe2VSi", "space_group": "Fm-3m", "property": "surface energy and work function", "of": {"face": "(1 1 1)", "termination": "half a plane of V, with Fe at 0.81 Å beneath it as cut"}, "method": {"name": "r²SCAN on a slab", "program": "dft", "known_error": "In our r²SCAN tests on four faces of Fe and Ni, work functions were 0.25 to 1.0 eV too low, and Fe's mean surface energy matched measurement; other magnets' are untested."}, "notes": ["The slab was started in the crystal's magnetic order, and no other was tried at the face.", "The surface stress is rough: in our test on one face of a metal, it went from 0.8 to 1.9 N/m with the mesh and the thickness.", "The moments are sizes, for each element's outermost atoms, however deep those lie. Each is within a sphere whose radius is about 0.4 of its atom's shortest bond, so a change in that bond at the face changes the value by that alone.", "The cut leaves half of one plane on each side, and a face that ends in a whole plane can have very different values.", "The slab is bare and stoichiometric. A learned potential (PET-OMat) chose its cut and starting positions, from which r²SCAN relaxed it. A reconstruction may have been missed, and no other thickness was tried.", "The remaining notes are on the crystal's structure and ground state.", "r²SCAN can give a metal moments that are too large, or that the real one lacks, and can choose the wrong order."], "caution": "The crystal's structure or ground state is in some doubt; see the notes after the results.", "structure": {"cell": {"a": 5.629}, "sites": [["Fe", "8c", 0.25, 0.25, 0.25], ["V", "4a", 0, 0, 0], ["Si", "4b", 0.5, 0.5, 0.5]], "relaxed_in": "r²SCAN", "starting_structure": "a calculated one from the Materials Project", "slab": {"atoms": 64, "thickness_A": 13.0, "surface_cell": {"a": 4.03, "b": 13.63, "gamma": 90.0}}}, "values": {"surface_energy_J_per_m2": 2.84, "work_function_eV": 3.6, "tensile_surface_stress_averaged_over_directions_N_per_m": 1.1, "outer_atoms_move_out_from_slab_middle_A": {"V": -0.12}, "moment_within_spheres_of_topmost_atoms_μB": {"Fe": {"least": 1.56, "greatest": 2.52}}, "their_moment_within_spheres_in_the_crystal_μB": {"Fe": 1.45}}, "ground_state": {"method": "r²SCAN", "program": "dft", "energy_above_hull_meV_per_atom": 0, "magnetic_order": "antiferromagnetic"}, "notes_on_the_results": {"notes": ["The cut breaks 29.2 Fe–V (2.44 Å), 21.9 Fe–Fe (2.75 to 2.85 Å), 21.9 V–Si (2.75 to 2.85 Å) and 14.6 Fe–Si (2.44 Å) bonds per nm², for the two new faces together.", "Another cut of this face gives 2.7 J/m², as the mean of its two sides.", "The remaining notes are on the crystal's structure and ground state.", "In its magnetic order, a distortion strains the crystal by up to 2.4%, which is averaged out in the structure that is given."]}, "run_times": {"this_property": ["The learned potential PET-OMat, first guess at the structure, which DFT may not use (8 atoms): 10 s on 4 vCPUs (AMD EPYC).", "The learned potential PET-OMat, screening and relaxations of candidate slabs, 3 runs (at most 96 atoms): from 47 s (1 face) to 76 s (7 faces) on 16 vCPUs, summing to 2.9 min.", "r²SCAN relaxation in a fixed cell, 6 runs (spin-polarised, cell with vacuum): from 17 s (16 atoms, 81 k-points, 5 steps) to 5.9 min (64 atoms, 27 k-points, 8 steps) on 16 vCPUs (AMD EPYC), summing to 13 min.", "r²SCAN single point, 11 runs (spin-polarised): from 21 s (8 atoms, 2,352 k-points) to 3.9 min (64 atoms, 56 k-points, cell with vacuum) on 16 vCPUs (AMD EPYC), summing to 16 min.", "Together these used 8.4 vCPU-hours.", "These runs were for 6 cuts of its faces together."]}}